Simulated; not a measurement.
{"formula": "Sc6SnGe2S3", "space_group": "C2/m", "property": "electric field gradients and quadrupole couplings", "method": {"name": "r²SCAN", "program": "dft", "known_error": "In our tests on 74 crystals, 83 quadrupole couplings of various elements lay typically 10% from the measured ones, and within 25% four times in five, though small ones can be far off."}, "notes": ["The gradients are for atoms at rest. Vzz is the tensor's principal value of largest size. A coupling is the size of eQVzz/h, for the isotope's tabulated quadrupole moment Q (Stone, IAEA, INDC(NDS)-0833, 2021). A site's number counts its element's sites in the structure's order.", "Spin–orbit coupling is left out, which can move the gradients at and beside Sn. In our tests it moved some heavy elements' by next to nothing, and Bi's in Bi₂Se₃ by over half."], "caution": "Some of these results are doubtful; see the notes after them.", "values": {"sites": {"Sc1": {"Vzz_1e21_V_per_m2": 0.4, "asymmetry": 0.36, "Vzz_axis": "at 26° to its shortest bond (to Ge)", "isotope": "45Sc", "quadrupole_coupling_size_MHz": 2.15, "highest_NQR_line_MHz": 0.455}, "Sc2": {"Vzz_1e21_V_per_m2": -0.57, "asymmetry": 0.39, "Vzz_axis": "along its bonds to S and Sn", "isotope": "45Sc", "quadrupole_coupling_size_MHz": 3.03, "highest_NQR_line_MHz": 0.639}, "Sc3": {"Vzz_1e21_V_per_m2": 0.52, "asymmetry": 0.2, "Vzz_axis": "along its bonds to Ge and S", "isotope": "45Sc", "quadrupole_coupling_size_MHz": 2.79, "highest_NQR_line_MHz": 0.596}, "Sn": {"Vzz_1e21_V_per_m2": -13.2, "asymmetry": 0.91}, "Ge": {"Vzz_1e21_V_per_m2": -2.7, "asymmetry": 0.8, "isotope": "73Ge", "quadrupole_coupling_size_MHz": 12.8, "highest_NQR_line_MHz": 2.02}, "S1": {"Vzz_1e21_V_per_m2": -1.92, "asymmetry": 0.3, "isotope": "33S", "quadrupole_coupling_size_MHz": 3.23, "highest_NQR_line_MHz": 1.64}, "S2": {"Vzz_1e21_V_per_m2": -1.34, "asymmetry": 0.34, "isotope": "33S", "quadrupole_coupling_size_MHz": 2.24, "highest_NQR_line_MHz": 1.14}}}, "structure": {"cell": {"a": 16.913, "b": 3.79, "c": 7.807, "beta": 104.88}, "sites": [["Sc", "4i", 0.1696, 0, 0.5806], ["Sc", "4i", 0.1733, 0, 0.0881], ["Sc", "4i", 0.499, 0, 0.2701], ["Sn", "2a", 0, 0, 0], ["Ge", "4i", 0.3347, 0, 0.669], ["S", "2c", 0, 0, 0.5], ["S", "4i", 0.3331, 0, 0.1696]], "relaxed_in": "r²SCAN", "starting_structure": "a calculated one from the Alexandria database"}, "ground_state": {"method": "r²SCAN", "program": "dft", "energy_above_hull_meV_per_atom": 74, "magnetic_order": "none"}, "notes_on_the_results": {"notes": ["At Sc3, a coarser mesh of k-points changes the gradient by 6%.", "At Sn, Ge, S1 and S2, a coarser mesh of k-points may change the gradient by up to a quarter, or by 0.04 × 10²¹ V/m² where it is small.", "Where the asymmetry is near 1, Vzz's sign and axis say little."]}, "run_times": {"this_property": ["r²SCAN single point with electric field gradients, 2 runs (12 atoms): 16 s (405 k-points) and 24 s (864 k-points) on 16 vCPUs."]}}